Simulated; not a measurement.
{"formula": "CCl3F", "space_group": "Pbca", "property": "Bader charges", "method": {"name": "r²SCAN+rVV10, with Bader's analysis of the density", "program": "our DFT code", "known_error": "In our tests on over 100 crystals, our DFT code's and VASP's mean charges of an element differed by 0.01 e in the median, and by about 0.3 e at most, in perchlorates, where our DFT code's match a calculation with all the electrons."}, "notes": ["A Bader charge is not an oxidation state: in a salt it's usually smaller, and in an alloy it also counts how the atoms share the space.", "Our own script averages the atoms' charges, and gives any maximum of the density on a bond between two like atoms of a non-metal or metalloid to those atoms.", "The remaining notes are on the crystal's structure and ground state.", "In a crystal of molecules, the gap in r²SCAN+rVV10 was typically 35 to 45% narrower than by G₀W₀ in our tests."], "structure": {"cell": {"a": 5.91, "b": 9.607, "c": 14.97}, "sites": [["C", "8c", 0.1069, 0.0838, 0.1436], ["Cl", "8c", 0.0274, 0.0754, 0.8307], ["Cl", "8c", 0.0624, 0.6842, 0.4298], ["Cl", "8c", 0.1241, 0.5542, 0.0957], ["F", "8c", 0.1353, 0.156, 0.2194]], "relaxed_in": "r²SCAN+rVV10", "starting_structure": "a calculated one from the Materials Project"}, "values": {"mean_charges_e": {"C": 1.06, "Cl": -0.13, "F": -0.66}, "mean_basin_volumes_Å3": {"C": 4.9, "Cl": 28.9, "F": 14.6}}, "ground_state": {"method": "r²SCAN+rVV10", "program": "our DFT code", "energy_above_hull_meV_per_atom": 20, "magnetic_order": "none"}, "run_times": {"this_property": ["Our DFT code, r²SCAN+rVV10 single point with Bader charges (40 atoms, 48 k-points): 37 s on 16 vCPUs (Intel Xeon)."]}}